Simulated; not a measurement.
{"formula": "Fr2CoCl5", "space_group": "I4mm", "property": "magnetic ground state among collinear orders", "method": {"name": "r²SCAN+U+rVV10 (U = 2.3 eV on Co)", "program": "dft", "known_error": "On oxides and halides with a U in our tests, it told rightly whether a magnet has a net moment or is an antiferromagnet in 158 of 184, missed measured ordered moments by 0.3 μB on average, and gave an order to 10 of 11 that really have none."}, "notes": ["The moments are spins alone, and a site's is that within a sphere whose radius is about 0.4 of its atom's shortest bond.", "A label such as Cl1 counts that element's sites, in the structure's order.", "The values with spin–orbit coupling rest on a further run, with no atom moved and the spins started along c. All the others leave it out.", "Nearly all the compounds of Fr from which the hull is built are copies of like elements' compounds, so a missing competing phase is likelier than usual.", "In our tests on five chlorides and bromides, the gap in r²SCAN with a U was up to 1.5 eV too narrow."], "caution": "Some of these results are doubtful; see the notes after them.", "values": {"magnetic_order": "ferromagnetic", "kind_of_order_is_decided_in_this_method": true, "net_moment_μB_per_formula_unit": 2.0, "magnetisation_T": 0.087, "site_moments_μB": {"Co": 2.08, "Cl1": 0.07, "Cl2": -0.05}, "with_spin_orbit": {"sizes_of_spin_moments_μB": {"Co": 2.08}, "net_spin_moment_μB_per_formula_unit": 2.0}, "without_it_on_the_same_k_points": {"sizes_of_spin_moments_μB": {"Co": 2.08}, "net_spin_moment_μB_per_formula_unit": 2.0}, "list_of_orders": [{"order": "parallel spins", "energy_meV_per_magnetic_atom": 0}, {"order": "spins opposed in half of the Co–Co pairs at 7.22 Å and half at 7.29 Å", "energy_meV_per_magnetic_atom": 3.0}, {"order": "spins opposed in half of the Co–Co pairs at 7.22 Å and 3/4 at 7.29 Å", "energy_meV_per_magnetic_atom": 3.1}, {"order": "spins opposed in half of the Co–Co pairs at 7.22 Å and all at 7.29 Å", "energy_meV_per_magnetic_atom": 3.2}, {"order": "spins opposed in all of the Co–Co pairs at 7.22 Å and none at 7.29 Å", "energy_meV_per_magnetic_atom": 5.9}]}, "structure": {"cell": {"a": 7.29, "c": 10.103}, "sites": [["Fr", "4b", 0, 0.5, 0], ["Co", "2a", 0, 0, 0.2164], ["Cl", "2a", 0, 0, 0.9851], ["Cl", "8c", 0.2161, 0.2161, 0.2524]], "relaxed_in": "r²SCAN+U+rVV10 (U = 2.3 eV on Co)", "starting_structure": "a guess, made by putting other elements into another crystal's structure, with its cell estimated from like compounds, by learned potentials and a fit to DFT's volumes"}, "ground_state": {"method": "r²SCAN+U+rVV10", "program": "dft", "energy_above_hull_meV_per_atom": 72}, "notes_on_the_results": {"notes": ["By their coarse meshes of k-points, the list's energies can be several meV off.", "This is the lowest state found from six collinear starts. The list's distances and energies, per Co, are from rougher runs with fewer k-points, on the structure relaxed from parallel spins. With the full k-points, and relaxed only where that promised a gain, the best other state lies 3.0 meV per Co higher. The list leaves out the state without moments, which lies at +741.", "The electrons with a U may settle in several states, and this is the lowest that a search found in this cell. The orbitals with a U have less symmetry than the starting structure, and the atoms were free to follow."]}}